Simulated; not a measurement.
{"defect": "a vacancy of O", "passivant": "N", "place": "0.3 Å into the Si₀.₇₅Ge₀.₂₅ from interface 1, strained Si₀.₇₅Ge₀.₂₅(001) under SiO₂", "stack": "SiO₂ on strained Si₀.₇₅Ge₀.₂₅(001)", "series": ["the passivants of one O vacancy (at O208, a vacancy of O) in a stack of SiO₂ on strained Si₀.₇₅Ge₀.₂₅(001), by the passivant", "N, at the vacancy that O208 leaves in a stack of SiO₂ on Si(001) (model 3), and in stacks of the same bonding, by the channel's share of Ge"], "model": "The clean cell has 208 atoms and is 10.9 × 10.9 Å in the plane. It repeats 18 Å of Si₀.₇₅Ge₀.₂₅ and 12 Å of amorphous SiO₂, with no vacuum. In the plane the Si₀.₇₅Ge₀.₂₅ has r²SCAN's lattice constant of Si (a = 5.444 Å). The alloy is ordered, but its atoms that bond to the film's anions are all Si, and so are those that bear H. Its band edges are those of a 16-atom cell of another order, which in r²SCAN lay within 0.06 eV (about 10% of the gap) of the mean of six random 64-atom ones. The film is one small, fully bonded network of about 2.2 g/cm³, which stands in for the glass. The channel's atoms with one, two and three bonds to O number 2, 5 and 2 at interface 1, and 2, 5 and 0 at interface 2. The cell has the bonds of a model of SiO₂ on Si(001). That is one of 48 networks that were annealed by switching bonds under a model of springs, with six H atoms on chosen sorts of site. The learned potential PET-MAD relaxed the lowest, and r²SCAN chose among eight for a low energy, a clean gap, a small field in the channel and a usual density. The cell was aged until 47 anneals and pushes with PET-MAD proposed nothing that r²SCAN put 0.01 eV lower. r²SCAN then relaxed its atoms and its period. A real interface has many local structures, and this is only one. The disorder of so small a cell leaves a built-in field of about 0.5 V/nm in the film, in HSE06, which shifts its levels with depth. The alloy's order has two planes of pure Si and two of half Ge in turn, which a trend with depth will follow. The three planes beside interface 2 have no Ge.", "method": "Plane-wave PAW DFT in our DFT code, with waves that fade out about a cutoff of 510 eV and end at 561, the one k-point (¼, ¼, ¼) and 0.01 eV of Gaussian smearing. The meta-GGA r²SCAN and the screened hybrid HSE06 each relaxed all the atoms, at a fixed lattice. The learned potential PET-MAD, which knows no charge, relaxed 46 starts of the bare defect and 48 with the passivant, and proposed their forms. Rough neutral single points, and then the relaxed states' orbitals, suggested which charges could be stable with the Fermi level between about -1.6 and 2.5 eV on HSE06's scale below. No charge past ±4 was tried, nor past ±2 in a cell that differs from the clean one only by an O atom or an added H. r²SCAN relaxed the likeliest forms, and any that were built by rule, with the charge +2, +1 or 0 when bare and +1, 0 or −1 with the passivant. In each charge that the bare defect or the passivated one held, it also relaxed any new form among the lowest two that another learned potential found from those forms and 32 or more distortions. For the bare and the passivated defect that search had two rounds, whose starts and forms are counted together, repeats included. The second had more and other distortions, and handed up to twice as many forms to r²SCAN. HSE06 relaxed the lowest of them, and further starts. Each charge's lowest state was then solved again with a free spin and a search for lower electronic states. A charge counts only if it stays at the defect, and its periodic images are removed by this study's own solution of Komsa and Pasquarello's model for layered dielectrics. The single points are only of the charges that HSE06 holds. So small a cell can't show a shallow level. A layer's band edges are calculated apart, in the same functional on a k-mesh, and lined up by the potential at its inner atoms. They are the bulk material's, and lack a thin layer's confinement, though a monolayer's are those of the lone sheet. A crystal's have r²SCAN's shift from spin–orbit coupling, which nothing else has, and a glass's lie in the tails of its bands. No energy has vibrations or temperature.", "known_errors": "Against 10 measured activation energies of H₂'s reaction with dangling bonds and of the H's loss, with zero-point terms, HSE06 was 0.35 eV off on average (16% of their size). That missed our marks, but beat predicting no change between like cases. The others' mean misses were: HISS 0.36 eV (17%), r²SCAN 0.39 eV (18%). At the Si and Ge of a channel, its barriers counted from H₂ in the gas were on average 0.33 eV too low (21%), and its energies to free an H atom 0.48 eV too high (18%). Some of the measured barriers count from H₂ dissolved in the oxide, which could move that first error by 0.1 eV (6%) either way. Those are all in Si, SiGe, SiC or SiO₂, and no other material's, passivant's or step's energy was checked. r²SCAN's anharmonic X–H stretches were on average 2.6% from 12 measured ones, some of them on free surfaces. That failed our check, as it did no better between like cases than predicting no change. Against 10 measured levels of dangling bonds at Si and SiC under SiO₂, HSE06 was 0.58 eV off on average (28% of the gap). That failed our check, as it did no better between like cases than predicting no change. On Si its +1/0 levels were on average 0.31 eV too low (28%), and its 0/−1 levels 0.13 eV too high (12%). On SiC those of a C adatom over a second-layer C, which may not be the measured centre, were 2.01 eV too high (62%). Against 46 measured levels of main-group defects in bulk crystals, placed in the middle of such stacks' channels, HSE06 gave a value for 43, and was 0.13 eV off on average (7% of the gap). That missed our marks, but beat predicting no change between like cases. Against 24 measured levels of transition metals placed likewise, HSE06 was 0.18 eV off on average (13% of the gap). That passed our check. Against 9 measured levels in insulators, which are less surely assigned, HSE06 gave a value for 7, and was 0.54 eV off on average (8% of the insulator's calculated gap), mostly too low. That missed our marks, but beat predicting no change between like cases. Against 36 measured valence offsets at insulators, HSE06 was 0.73 eV off on average (36% of their size), mostly too low. That missed our marks, but beat predicting no change between like cases. HSE06's isotropic hyperfine couplings were a median of 22% from 9 measured ones. That missed our marks, but beat predicting no change between like cases. A 4×4 k-mesh moved r²SCAN's formation energies of seven defects by up to 0.03 eV (about 1%) in a stack on Si that is 12 Å wide, and a Si vacancy's by 0.18 eV (about 5%) in one of 11 Å. The search for forms had one round unless the method says two, and it can miss a lower one, above all in a glass. After one round, a harder search put some charge over 0.1 eV lower in r²SCAN in 18 of 70 random defects, by 0.55 eV on average (19% of those formation energies) and up to 1.3. After two, a third round did so in 8 of 50 others, by 0.47 eV on average (23% of those formation energies) and up to 1.0. A state with fewer than two unpaired electrons had our DFT code's light search for lower electronic states, and its standard one lowered none of 180 such states. In 139 defects, VASP's r²SCAN levels on the same structures differed by 0.02 eV on average (0.8% of the first layer's HSE06 gap). In 73 cases drawn at random, a wider search from another seed found a passivated form over 0.1 eV lower in r²SCAN for 21, by up to 3.44 eV (74% of its binding energy). In 69 cases, VASP's r²SCAN binding energy on the same structures differed by 0.03 eV on average (0.5%).", "notes": ["In HSE06's charge +1 the passivated vacancy has moved or spread, by the test that the bare one has. Such a charge's energies and levels include that rearrangement.", "Bare: Other charges were tried only in r²SCAN, which gave none that HSE06 took up. This cell can't show a shallow level."], "conventions": "Edges, levels and orbitals count from each functional's own valence edge of Si₀.₇₅Ge₀.₂₅, where that layer comes nearest to the bare defect. A built-in field makes that edge vary with depth, which moves any energy that changes the charge. A binding energy is what it takes to remove the passivant, and a reaction energy is negative where passivation gives energy off. An energy at an edge or at mid-gap has the Fermi level there in Si₀.₇₅Ge₀.₂₅, and each defect in its lowest held charge. Atoms keep their numbers in the clean stack, added ones follow those, and z runs across the layers. Each near atom is at its periodic image nearest the defect, so a bond may cross the cell's edge. An IAO charge is an atom's charge in our DFT code's intrinsic atomic orbitals.", "band_edges_eV": {"HSE06": {"Si₀.₇₅Ge₀.₂₅": {"valence": 0.0, "conduction": 0.91}, "amorphous SiO₂": {"valence": -3.75, "conduction": 3.72}}, "HISS": {"Si₀.₇₅Ge₀.₂₅": {"valence": 0.0, "conduction": 1.17}, "amorphous SiO₂": {"valence": -4.27, "conduction": 4.27}}, "TASK": {"Si₀.₇₅Ge₀.₂₅": {"valence": 0.0, "conduction": 0.84}, "amorphous SiO₂": {"valence": -3.57, "conduction": 4.93}}, "r²SCAN": {"Si₀.₇₅Ge₀.₂₅": {"valence": 0.0, "conduction": 0.57}, "amorphous SiO₂": {"valence": -3.15, "conduction": 3.21}}, "G₀W₀ from HSE06, in the bulk crystal, on HSE06's scale, with no like correction to the defect's levels": {"known_error": "G₀W₀'s edges aren't shown to be better than the hybrids'. It has no vertex terms or vibrations, its gap of Si is 1.41 eV, or 26% over the 1.12 measured at room temperature, and a start from r²SCAN made seven crystals' gaps 6 to 15% narrower.", "Si₀.₇₅Ge₀.₂₅": {"valence": -0.55, "conduction": 0.63}}}, "binding_energy_eV": {"against a free N atom": {"with both in charge 0": {"HSE06": 5.59, "HISS": 5.52, "r²SCAN": 5.84}, "at the valence edge": {"HSE06": 5.89, "HISS": 5.9, "r²SCAN": 5.97}, "at mid-gap": {"HSE06": 5.99, "HISS": 5.83, "r²SCAN": 6.25}, "at the conduction edge": {"HSE06": 6.44, "HISS": 6.42, "r²SCAN": 6.54}}}, "reaction_energy_at_mid-gap_eV": {"exchanging atoms with N₂ molecules": {"HSE06": -1.08, "HISS": -1.14, "r²SCAN": -1.46}, "from NH₃, giving off 3/2 H₂": {"HSE06": 0.03, "HISS": 0.09, "r²SCAN": -0.47}}, "effect on the gap of Si₀.₇₅Ge₀.₂₅": {"bare, it is neutral across the gap; with the passivant, it has a deep level in the gap": ["HSE06", "HISS"], "bare, it is neutral across the gap; with the passivant, it has the charge −1 across the gap, as a fixed charge or an ionised acceptor": ["TASK", "r²SCAN"]}, "lowest_held_charges_as_the_Fermi_level_rises_through_that_gap": {"bare": {"HSE06": ["0"], "HISS": ["0"], "TASK": ["0"], "r²SCAN": ["0"]}, "passivated": {"HSE06": ["+1", "−1"], "HISS": ["+1", "−1"], "TASK": ["−1"], "r²SCAN": ["−1"]}}, "charge_transition_levels_eV": {"bare": "No deep level was found.", "passivated": {"+1/0, which are never the lowest together in HSE06": {"HSE06": 0.3, "HISS": 0.38, "TASK": -0.1, "r²SCAN": -0.06}, "+1/−1": {"HSE06": 0.18, "HISS": 0.33, "TASK": -0.18, "r²SCAN": -0.09}, "0/−1, which are never the lowest together in HSE06": {"HSE06": 0.06, "HISS": 0.28, "TASK": -0.26, "r²SCAN": -0.13}}}, "agreement_of_the_functionals": {"spread_of_the_binding_energy_at_mid-gap": "0.42 eV, or 7% of HSE06's binding energy", "all_give_the_reaction_with_the_elements_one_sign": true}, "bare_at_mid-gap_in_HSE06": [{"charge": "0", "net_spin_moment_mu_B": 0, "atoms": [{"atom": "Si99", "bonds_angstrom": {"O190": 1.657, "Si92": 2.364, "Ge91": 2.4, "Si98": 2.597}, "bond_angles_degrees": [99.2, 102.8, 105.1, 107.9, 111.4, 128.0], "iao_charge": 0.58, "iao_charge_in_the_clean_stack": 1.11}, {"atom": "Si98", "bonds_angstrom": {"O203": 1.659, "Ge95": 2.323, "Si90": 2.325, "Si99": 2.597}, "bond_angles_degrees": [97.2, 101.6, 107.9, 109.1, 111.8, 129.1], "iao_charge": 0.58, "iao_charge_in_the_clean_stack": 1.08}], "distances_across_the_defect_angstrom": {"Si99–Si98": 2.6}, "new_bonds_angstrom": {"Si98–Si99": 2.6}, "largest_move_of_a_host_atom_angstrom": {"within 5 Å": 0.28, "beyond": 0.21}, "included_correction_for_periodic_images_eV": 0.0}], "passivated_in_HSE06": [{"charge": "+1", "net_spin_moment_mu_B": 0, "atoms": [{"atom": "N209", "bonds_angstrom": {"Si98": 1.709, "Si99": 1.767, "Ge95": 2.071}, "bond_angles_degrees": [106.4, 125.1, 125.1], "iao_charge": -1.01}, {"atom": "Si90", "bonds_angstrom": {"O107": 1.886, "Si82": 2.304, "Si81": 2.35, "Si98": 2.362}, "bond_angles_degrees": [98.3, 103.8, 104.4, 113.2, 115.7, 119.0], "iao_charge": 0.28, "iao_charge_in_the_clean_stack": 0.47}, {"atom": "O108", "bonds_angstrom": {"Si97": 1.641, "Si98": 1.664}, "bond_angles_degrees": [127.7], "iao_charge": -0.88, "iao_charge_in_the_clean_stack": -0.89}, {"atom": "Ge95", "bonds_angstrom": {"N209": 2.071, "Si84": 2.376, "Ge103": 2.539, "Si85": 2.638}, "bond_angles_degrees": [92.3, 99.2, 106.2, 113.8, 116.0, 127.8], "iao_charge": 0.3, "iao_charge_in_the_clean_stack": -0.18}, {"atom": "Si98", "bonds_angstrom": {"O203": 1.632, "O108": 1.664, "N209": 1.709, "Si90": 2.362}, "bond_angles_degrees": [90.7, 103.9, 111.2, 115.7, 116.2, 119.4], "iao_charge": 1.38, "iao_charge_in_the_clean_stack": 1.08}], "new_bonds_angstrom": {"Si90–O107": 1.89, "Ge95–N209": 2.07, "Si98–O108": 1.66, "Si98–N209": 1.71, "Si99–N209": 1.77}, "broken_bonds_angstrom": {"Si90–O108": 2.91, "Ge95–Si98": 3.03}, "largest_move_of_a_host_atom_angstrom": {"within 5 Å": 1.18, "beyond": 0.43}, "included_correction_for_periodic_images_eV": 0.05}, {"charge": "0", "net_spin_moment_mu_B": 1, "atoms": [{"atom": "N209", "bonds_angstrom": {"Si98": 1.629, "Si99": 1.644}, "bond_angles_degrees": [143.3], "iao_charge": -1.01}], "new_bonds_angstrom": {"Si98–N209": 1.63, "Si99–N209": 1.64}, "largest_move_of_a_host_atom_angstrom": {"within 5 Å": 0.16, "beyond": 0.11}, "hirshfeld_spins": {"N209": 0.24, "Ge95": 0.13, "Si90": 0.09, "Si98": 0.08}, "hyperfine_couplings_MHz": [{"atom": "Si90", "isotope": "Si-29", "isotropic": -86.5, "principal_values": [-117.9, -71.4, -70.2]}, {"atom": "Si98", "isotope": "Si-29", "isotropic": 45.7, "principal_values": [32.3, 50.9, 53.8]}, {"atom": "N209", "isotope": "N-14", "isotropic": 9.4, "principal_values": [-4.6, -3.9, 36.6]}, {"atom": "Ge95", "isotope": "Ge-73", "isotropic": -7.2, "principal_values": [-27.3, 2.5, 3.1]}], "localised_orbitals": [{"eV": 0.15, "spin": "down", "filling": 0.0, "share_on_the_near_atoms": 0.68, "largest_shares": {"N209": 0.2, "Ge95": 0.12, "Si90": 0.09, "Si98": 0.08}}], "included_correction_for_periodic_images_eV": 0.0}, {"charge": "−1", "net_spin_moment_mu_B": 0, "atoms": [{"atom": "N209", "bonds_angstrom": {"Si99": 1.628, "Si98": 1.632}, "bond_angles_degrees": [141.0], "iao_charge": -1.16}, {"atom": "Si90", "bonds_angstrom": {"Si98": 2.294, "Si82": 2.362, "Si81": 2.376, "Ge95": 2.614}, "bond_angles_degrees": [85.3, 105.5, 109.6, 110.9, 112.0, 131.5], "iao_charge": -0.11, "iao_charge_in_the_clean_stack": 0.47}, {"atom": "O108", "bonds_angstrom": {"Si97": 1.625, "Si98": 1.666}, "bond_angles_degrees": [131.1], "iao_charge": -0.9, "iao_charge_in_the_clean_stack": -0.89}, {"atom": "Ge95", "bonds_angstrom": {"Si84": 2.383, "Si85": 2.402, "Si90": 2.614, "Ge103": 2.679}, "bond_angles_degrees": [95.9, 96.1, 101.0, 108.5, 111.5, 142.1], "iao_charge": -0.02, "iao_charge_in_the_clean_stack": -0.18}, {"atom": "Si98", "bonds_angstrom": {"N209": 1.632, "O203": 1.647, "O108": 1.666, "Si90": 2.294}, "bond_angles_degrees": [104.4, 106.4, 107.0, 110.5, 110.9, 116.7], "iao_charge": 1.39, "iao_charge_in_the_clean_stack": 1.08}], "new_bonds_angstrom": {"Si90–Ge95": 2.61, "Si98–O108": 1.67, "Si98–N209": 1.63, "Si99–N209": 1.63}, "broken_bonds_angstrom": {"Si90–O108": 3.2, "Ge95–Si98": 3.33}, "largest_move_of_a_host_atom_angstrom": {"within 5 Å": 1.4, "beyond": 0.3}, "included_correction_for_periodic_images_eV": 0.05, "near_atoms_angstrom": {"N209": [-0.24, -0.14, 0.24], "Si99": [-1.27, 0.92, -0.43], "Si98": [0.22, -1.71, 0.14], "O203": [1.71, -1.92, 0.82], "O190": [-2.17, 1.75, 0.67], "Si90": [0.54, -2.15, -2.09], "O108": [-0.86, -2.84, 0.71], "Ge95": [2.37, -0.29, -1.97], "Si92": [-0.22, 2.5, -1.89], "O200": [1.6, 1.88, 2.11], "Ge91": [-2.79, -0.13, -1.92], "Si84": [1.21, 1.29, -3.32], "Si105": [2.22, 2.89, 0.96], "Si81": [-1.35, -1.4, -3.32], "Ge103": [3.63, 1.34, -0.26], "Si97": [-2.22, -3.45, 0.05], "Si100": [0.94, 4.03, -0.59], "Si131": [-3.49, 2.06, 1.5], "Si82": [1.3, -4.08, -3.21], "Si85": [4.02, -1.48, -3.25]}}], "higher_forms_with_the_passivant": {"charge +1": {"r²SCAN": [{"eV_higher": 0.26, "net_spin_moment_mu_B": 0, "new_bonds_angstrom": {"Si90–N209": 1.72, "Ge95–N209": 1.92, "Si98–Si99": 2.51, "Si98–O108": 1.82, "Si98–N209": 1.7}, "broken_bonds_angstrom": {"Ge95–Si98": 3.12}}, {"eV_higher": 0.73, "net_spin_moment_mu_B": 0, "new_bonds_angstrom": {"Si90–N209": 1.8, "Si98–N209": 1.74, "Si99–N209": 1.72}, "broken_bonds_angstrom": {"Si82–Si90": 3.59}}, {"eV_higher": 1.19, "net_spin_moment_mu_B": 0, "new_bonds_angstrom": {"Si92–N209": 1.89, "Si98–N209": 1.8, "Si99–N209": 1.67}}]}, "charge 0": {"HSE06": [{"eV_higher": 0.33, "net_spin_moment_mu_B": 1, "new_bonds_angstrom": {"Si90–Ge95": 2.64, "Si98–O108": 1.65, "Si98–N209": 1.66, "Si99–N209": 1.62}, "broken_bonds_angstrom": {"Si90–O108": 3.22, "Ge95–Si98": 3.34}}], "r²SCAN": [{"eV_higher": 0.26, "net_spin_moment_mu_B": 1, "new_bonds_angstrom": {"Si98–O108": 1.67, "Si98–N209": 1.64, "Si99–N209": 1.65}, "broken_bonds_angstrom": {"Si90–O108": 3.05, "Ge95–Si98": 3.26}}, {"eV_higher": 0.29, "net_spin_moment_mu_B": 1, "new_bonds_angstrom": {"Si90–O107": 1.95, "Si98–O108": 1.69, "Si98–N209": 1.64, "Si99–N209": 1.65}, "broken_bonds_angstrom": {"Si90–O108": 2.92, "Ge95–Si98": 3.32}}, {"eV_higher": 0.64, "net_spin_moment_mu_B": 1, "new_bonds_angstrom": {"Si90–N209": 1.82, "Si98–N209": 1.73, "Si99–N209": 1.71}, "broken_bonds_angstrom": {"Si82–Si90": 3.34}}]}, "charge −1": {"HSE06": [{"eV_higher": 0.03, "net_spin_moment_mu_B": 0, "new_bonds_angstrom": {"Si98–N209": 1.64, "Si99–N209": 1.63}}], "r²SCAN": [{"eV_higher": 0.07, "net_spin_moment_mu_B": 0, "new_bonds_angstrom": {"Si98–N209": 1.64, "Si99–N209": 1.63}}, {"eV_higher": 0.67, "net_spin_moment_mu_B": 0, "new_bonds_angstrom": {"Si90–Si97": 2.36, "Si98–O108": 1.65, "Si98–N209": 1.63, "Si99–N209": 1.64}, "broken_bonds_angstrom": {"Si90–Si98": 2.88, "Si97–O108": 3.4}}]}}, "run_times": ["r²SCAN relaxation in our DFT code, 12 runs (207 to 208 atoms): 37 to 390 s each on 16 vCPUs (AMD EPYC, Intel Xeon).", "search of the defect's forms with the learned potential PET-MAD, 4 runs (207 to 208 atoms): 128 to 277 s each on 16 vCPUs (AMD EPYC, Intel Xeon).", "r²SCAN single point with a search for lower states in our DFT code, 2 runs (207 to 208 atoms): 97 to 102 s each on 16 vCPUs (AMD EPYC).", "r²SCAN rough single points on the proposed forms in our DFT code, 8 runs (207 to 208 atoms): 19 to 154 s each on 16 vCPUs (AMD EPYC, AMD EPYC 9755, Intel Xeon, Intel Xeon 6975P-C).", "relaxations with a learned potential, and not DFT, 8 runs (207 to 208 atoms): 4 to 9 s each on one shared H100.", "HSE06 relaxation in our DFT code (208 atoms): 221 s on 16 vCPUs (AMD EPYC).", "HSE06 single point with a search for lower states in our DFT code, 4 runs (208 atoms): 30 to 36 s each on one H100.", "HSE06 relaxation in our DFT code (207 atoms): 17 s on one H200.", "HSE06 single point with a search for lower states in our DFT code (207 atoms): 34 s on one H200.", "HISS single point with a search for lower states in our DFT code, 2 runs (207 to 208 atoms): 49 to 58 s each on one H200.", "TASK single point with a search for lower states in our DFT code, 2 runs (207 to 208 atoms): 91 to 122 s each on 16 vCPUs (AMD EPYC, Intel Xeon).", "r²SCAN relaxation in our DFT code, 19 runs (208 atoms): 11 to 28 s each on one H100.", "r²SCAN single point with a search for lower states in our DFT code, 4 runs (208 atoms): 11 to 16 s each on one H100.", "HSE06 relaxation in our DFT code, 6 runs (208 atoms): 14 to 28 s each on one H100.", "HISS single point with a search for lower states in our DFT code, 3 runs (208 atoms): 44 to 46 s each on one H100.", "TASK single point with a search for lower states in our DFT code, 3 runs (208 atoms): 11 to 13 s each on one H100."]}